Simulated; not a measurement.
{"formula": "La12ScAl3", "space_group": "P4/mmm", "property": "plasma frequency and Fermi velocity", "method": {"name": "r²SCAN", "program": "The DFT code and BoltzTraP2 26.3.1", "known_error": "In our tests on 28 metals, its plasma frequencies missed the measured ones by 13% in the median and were mostly too high, most of all in the magnets Fe and FeSn, at 1.7 and 2.6 times the measured."}, "notes": ["BoltzTraP2 interpolated the bands from 1890 irreducible k-points. The sums over the Fermi surface are at 300 K, without spin–orbit coupling. The plasma frequency is Drude's, unscreened. All electrons are taken to have one mean free path λ, which isn't calculated. Correlations that make electrons heavier are left out."], "structure": {"cell": {"a": 5.018, "c": 20.173}, "sites": [["La", "1a", 0, 0, 0], ["La", "1b", 0, 0, 0.5], ["La", "2g", 0, 0, 0.2531], ["La", "4i", 0, 0.5, 0.1298], ["La", "4i", 0, 0.5, 0.3765], ["Sc", "1c", 0.5, 0.5, 0], ["Al", "1d", 0.5, 0.5, 0.5], ["Al", "2h", 0.5, 0.5, 0.2542]], "relaxed_in": "r²SCAN", "starting_structure": "a calculated one from the Alexandria database"}, "values": {"plasma_frequency_eV": 2.92, "rms_fermi_velocity_1e5_m_per_s": 2.88, "resistivity_times_mean_free_path_1e-16_ohm_m2": 18.3, "lowest_plasma_frequency_eV": 2.69, "highest_plasma_frequency_eV": 3.03, "resistivity_times_mean_free_path_along_best_axis_1e-16_ohm_m2": 17.1, "resistivity_times_mean_free_path_along_worst_axis_1e-16_ohm_m2": 21.2}, "ground_state": {"method": "r²SCAN", "program": "dft", "energy_above_hull_meV_per_atom": 55, "magnetic_order": "none"}, "notes_on_the_results": {"notes": ["The plasma frequency is 3.03 eV in the ab plane and 2.69 along c, with a root mean square of 2.92. On their own k-mesh, these sums have 1.25 states per eV and atom at the Fermi level.", "The resistivity times λ is 17.1 × 10⁻¹⁶ Ω m² in the ab plane and 21.2 along c, with a harmonic mean of 18.3."]}, "run_times": {"this_property": ["r²SCAN single point with band energies, 12 runs (16 atoms, 98 k-points): from 15 s (bands at 30 k-points) to 1.9 min (bands at 945 k-points) on 16 vCPUs (AMD EPYC), summing to 13 min.", "BoltzTraP2, band interpolation and Boltzmann transport, 6 runs (16 atoms): from 3 s (14 bands, 30 irreducible k-points) to 32 s (17 bands, 1,890 irreducible k-points) on 4 vCPUs (Intel Xeon), summing to 54 s.", "Together these used 3.5 vCPU-hours."]}}